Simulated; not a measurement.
{"formula": "KLiPb2Br6", "space_group": "R3", "property": "Bader charges", "method": {"name": "r²SCAN+rVV10, with Bader's analysis of the density", "program": "our DFT code", "known_error": "In our tests on over 100 crystals, our DFT code's and VASP's mean charges of an element differed by 0.01 e in the median, and by about 0.3 e at most, in perchlorates, where our DFT code's match a calculation with all the electrons."}, "notes": ["A Bader charge is not an oxidation state: in a salt it's usually smaller, and in an alloy it also counts how the atoms share the space.", "Our own script averages the atoms' charges, and gives any maximum of the density on a bond between two like atoms of a non-metal or metalloid to those atoms.", "The values leave out spin–orbit coupling.", "The remaining notes are on the crystal's structure and ground state.", "Without spin–orbit coupling, the gap in r²SCAN+rVV10 of a halide of Tl or Pb is typically about 10% too narrow.", "With spin–orbit coupling a gap in r²SCAN+rVV10 is usually too narrow, so it needn't be nearer the real one than the gap without."], "structure": {"cell": {"a": 7.549, "c": 20.237}, "sites": [["K", "3a", 0, 0, 0], ["Li", "3a", 0, 0, 0.4875], ["Pb", "3a", 0, 0, 0.2928], ["Pb", "3a", 0, 0, 0.8036], ["Br", "9b", 0.0086, 0.363, 0.2262], ["Br", "9b", 0.0221, 0.7255, 0.3988]], "relaxed_in": "r²SCAN+rVV10", "starting_structure": "a calculated one from the Alexandria database"}, "values": {"mean_charges_e": {"K": 0.84, "Li": 0.92, "Pb": 1.21, "Br": -0.7}, "mean_basin_volumes_Å3": {"K": 21.1, "Li": 4.2, "Pb": 25.9, "Br": 41.6}}, "ground_state": {"method": "r²SCAN+rVV10", "program": "our DFT code", "energy_above_hull_meV_per_atom": 63, "magnetic_order": "none"}, "run_times": {"this_property": ["Our DFT code, r²SCAN+rVV10 single point with Bader charges (10 atoms, 5×5×5 k-mesh): 42 s on 4 vCPUs (Intel Xeon)."]}}